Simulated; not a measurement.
{"formula": "ErMoO4Cl", "space_group": "C2/m", "property": "Raman spectrum", "method": {"name": "harmonic modes at Γ, from force constants, Born charges and Raman tensors by perturbation theory in r²SCAN, with Placzek's formula for a powder's areas at 532 nm and 300 K, off resonance", "program": "Our DFT code, with our own scripts for the modes, their symmetries and their areas", "known_error": "In our tests on 40 insulators, half of 110 measured Raman lines were met within 1.4%, and nine in ten within 7%; the line of largest area was the one that is measured strongest in 8 of 10 crystals (whose spectra we took from memory), and no efficiency was set against a measured one."}, "notes": ["Strongest means of largest area. Widths aren't calculated, and a narrow line may stand taller.", "Only a few kinds of bond are examined in naming a mode's motion, so it may also stretch others.", "Our tests of these vibrations against measurement had no crystal with a partly filled 4f shell in the core.", "The remaining notes are on the crystal's structure and ground state.", "Er is calculated as trivalent, with its 4f electrons held in the core, so their moment and levels are left out. Its PAW file is pslibrary's, regenerated with an added f projector that was set by agreement with VASP.", "The gap in r²SCAN is usually too narrow, but the 4f levels that are left out, above all Pr's and Tb's, can really lie inside a wide gap, and make the real one narrower still."], "structure": {"cell": {"a": 10.157, "b": 7.162, "c": 6.785, "beta": 107.41}, "sites": [["Er", "4i", 0.2229, 0, 0.1105], ["Mo", "4i", 0.3626, 0, 0.7314], ["O", "4i", 0.2954, 0, 0.4636], ["O", "4i", 0.4569, 0, 0.1989], ["O", "8j", 0.2006, 0.309, 0.1534], ["Cl", "4i", 0.0093, 0, 0.7645]], "relaxed_in": "r²SCAN", "starting_structure": "a calculated one from the Materials Project"}, "values": {"lines_allowed_by_symmetry": 21, "strongest_line_cm-1": 972, "strongest_line_percent_of_area": 32, "strongest_line_efficiency_1e-9_per_cm_per_sr": 340, "total_efficiency_1e-9_per_cm_per_sr": 1000, "lines": [{"frequency_cm-1": 55, "symmetry": "Bg", "area_percent_of_strongest": 6, "kinetic_energy_and_motion": "Cl 69%, Er 18%"}, {"frequency_cm-1": 90, "symmetry": "Ag", "area_percent_of_strongest": 10, "kinetic_energy_and_motion": "Er 78%"}, {"frequency_cm-1": 92, "symmetry": "Bg", "area_percent_of_strongest": 1, "kinetic_energy_and_motion": "Mo 32%, Er 28%, O 23%"}, {"frequency_cm-1": 106, "symmetry": "Ag", "area_percent_of_strongest": 6, "kinetic_energy_and_motion": "O 59%, Mo 17%, Er 16%"}, {"frequency_cm-1": 109, "symmetry": "Bg", "area_percent_of_strongest": 5, "kinetic_energy_and_motion": "O 59%, Er 29%"}, {"frequency_cm-1": 120, "symmetry": "Ag", "area_percent_of_strongest": 4, "kinetic_energy_and_motion": "Er 62%, O 23%"}, {"frequency_cm-1": 167, "symmetry": "Ag", "area_percent_of_strongest": 3, "kinetic_energy_and_motion": "Mo 38%, O 27%, Er 27%; shifts MoO₄ groups"}, {"frequency_cm-1": 185, "symmetry": "Ag", "area_percent_of_strongest": 2, "kinetic_energy_and_motion": "Mo 54%, O 38%; shifts MoO₄ groups"}, {"frequency_cm-1": 190, "symmetry": "Bg", "area_percent_of_strongest": "<1", "kinetic_energy_and_motion": "O 91%; turns MoO₄ groups"}, {"frequency_cm-1": 219, "symmetry": "Ag", "area_percent_of_strongest": 2, "kinetic_energy_and_motion": "Cl 71%, O 15%"}, {"frequency_cm-1": 226, "symmetry": "Bg", "area_percent_of_strongest": 6, "kinetic_energy_and_motion": "O 46%, Mo 33%, Er 20%"}, {"frequency_cm-1": 241, "symmetry": "Ag", "area_percent_of_strongest": 11, "kinetic_energy_and_motion": "Cl 91%"}, {"frequency_cm-1": 296, "symmetry": "Bg", "area_percent_of_strongest": 15, "kinetic_energy_and_motion": "O 96%; bends MoO₄ groups"}, {"frequency_cm-1": 310, "symmetry": "Ag", "area_percent_of_strongest": 20, "kinetic_energy_and_motion": "O 87%; bends MoO₄ groups"}, {"frequency_cm-1": 340, "symmetry": "Bg", "area_percent_of_strongest": 5, "kinetic_energy_and_motion": "O 93%; bends MoO₄ groups"}, {"frequency_cm-1": 365, "symmetry": "Ag", "area_percent_of_strongest": 35, "kinetic_energy_and_motion": "O 94%; bends MoO₄ groups"}, {"frequency_cm-1": 403, "symmetry": "Ag", "area_percent_of_strongest": 12, "kinetic_energy_and_motion": "O 85%; bends MoO₄ groups"}, {"frequency_cm-1": 825, "symmetry": "Bg", "area_percent_of_strongest": 8, "kinetic_energy_and_motion": "O 83%, Mo 17%; stretches Mo–O antisymmetrically"}, {"frequency_cm-1": 841, "symmetry": "Ag", "area_percent_of_strongest": 28, "kinetic_energy_and_motion": "O 81%, Mo 19%; stretches Mo–O antisymmetrically"}, {"frequency_cm-1": 871, "symmetry": "Ag", "area_percent_of_strongest": 32, "kinetic_energy_and_motion": "O 79%, Mo 21%; stretches Mo–O antisymmetrically"}, {"frequency_cm-1": 972, "symmetry": "Ag", "area_percent_of_strongest": 100, "kinetic_energy_and_motion": "O 99%; stretches Mo–O symmetrically"}], "optical_modes_by_where_symmetry_allows_them": {"Raman": "13Ag + 8Bg", "infrared": "7Au + 11Bu"}, "mean_electronic_permittivity": 3.53}, "ground_state": {"method": "r²SCAN", "program": "our DFT code", "energy_above_hull_meV_per_atom": 0, "magnetic_order_without_4f_moments": "none"}, "notes_on_the_results": {"notes": ["In the vibration at 972 cm⁻¹, with the largest move of an atom taken as 0.1 Å, the first-order changes of length include +0.07 to +0.10 Å for Mo–O (1.74 to 1.79 Å long, and changing most at 1.74) and −0.10 to 0.00 Å for Er–O (2.25 to 2.55 Å long, and changing most at 2.29).", "For the three strongest lines, the sites with at least 15% of the kinetic energy are: O1 (39%), O3 (37%) and O2 (23%) in the Ag line at 972 cm⁻¹; O2 (39%), O3 (38%) and O1 (16%) in the Ag line at 365 cm⁻¹; O1 (43%), O2 (22%) and Mo (21%) in the Ag line at 871 cm⁻¹. An element's sites are numbered in the structure's order.", "A separate calculation of its harmonic spectrum, by frozen waves, found no imaginary mode at its own wavevectors."]}, "run_times": {"this_property": ["Our DFT code, r²SCAN DFPT Γ-point phonons, permittivity and Born charges with their ground state (14 atoms, 48 k-points): 4.8 min on 16 vCPUs (AMD EPYC).", "Our DFT code, r²SCAN DFPT Raman tensors and χ⁽²⁾ with their ground state (14 atoms, 3×3×3 k-mesh, 4×4×4 k-mesh for the field's response in a reduced basis): 12 min on 16 vCPUs (Intel Xeon).", "Together these used 4.4 vCPU-hours."]}}